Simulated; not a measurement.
{"formula": "AgGa2Al5", "space_group": "I4/mmm", "property": "plasma frequency and Fermi velocity", "method": {"name": "r²SCAN", "program": "The DFT code and BoltzTraP2 26.3.1", "known_error": "In our tests on 28 metals, its plasma frequencies missed the measured ones by 13% in the median and were mostly too high, most of all in the magnets Fe and FeSn, at 1.7 and 2.6 times the measured."}, "notes": ["The sums over the Fermi surface are at 300 K, without spin–orbit coupling. The plasma frequency is Drude's, unscreened. All electrons are taken to have one mean free path λ, which isn't calculated. Correlations that make electrons heavier are left out."], "caution": "Some of these results are doubtful; see the notes after them.", "values": {"plasma_frequency_eV": 8.29, "rms_fermi_velocity_1e5_m_per_s": 11.8, "resistivity_times_mean_free_path_1e-16_ohm_m2": 8.88, "lowest_plasma_frequency_eV": 8.26, "highest_plasma_frequency_eV": 8.37, "resistivity_times_mean_free_path_along_best_axis_1e-16_ohm_m2": 8.72, "resistivity_times_mean_free_path_along_worst_axis_1e-16_ohm_m2": 8.97}, "structure": {"cell": {"a": 5.713, "c": 8.007}, "sites": [["Ag", "2a", 0, 0, 0], ["Ga", "4c", 0, 0.5, 0], ["Al", "2b", 0, 0, 0.5], ["Al", "8f", 0.25, 0.25, 0.25]], "relaxed_in": "r²SCAN", "starting_structure": "a calculated one from the Alexandria database"}, "ground_state": {"method": "r²SCAN", "program": "dft", "energy_above_hull_meV_per_atom": 82, "magnetic_order": "none"}, "notes_on_the_results": {"notes": ["The plasma frequency is 8.26 eV in the ab plane and 8.37 along c, with a root mean square of 8.29. On their own k-mesh, these sums have 0.31 states per eV and atom at the Fermi level.", "The resistivity times λ is 8.97 × 10⁻¹⁶ Ω m² in the ab plane and 8.72 along c, with a harmonic mean of 8.88.", "These figures aren't quite converged: between the two densest k-meshes that were used, the lowest, the middle and the highest plasma frequency differ by 0.27, 0.26 and 0.37 eV, and their root mean square by 4%.", "A check of the slopes at some points suggests that the interpolation makes the plasma frequency about 4% too low.", "The remaining notes are on the crystal's structure and ground state.", "The crystal's relaxation began in space group C2/m with 8 atoms in the primitive cell, and ended within 0.03 Å of the higher symmetry of space group I4/mmm."]}, "run_times": {"this_property": ["r²SCAN single point with band energies, 14 runs (8 atoms, 7×7×7 k-mesh): from 7 s (bands at 150 k-points) to 22 s (bands at 1,853 k-points) on 16 vCPUs (AMD EPYC), summing to 3.0 min.", "BoltzTraP2, band interpolation and Boltzmann transport, 3 runs (8 atoms, 7 bands): from 14 s (1,098 irreducible k-points) to 17 s (150 irreducible k-points) on 4 vCPUs (AMD EPYC), summing to 47 s.", "BoltzTraP2, band interpolation and Boltzmann transport, 2 runs (8 atoms, 7 bands): 36 s (3,180 irreducible k-points) and 4.0 min (9,265 irreducible k-points) on 32 vCPUs.", "Together these used 3.3 vCPU-hours."]}}